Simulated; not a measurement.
{"film": "amorphous In–Zn oxide (In:Zn = 2:1)", "defect": "one added H", "method": "Plane-wave PAW DFT in VASP 6.6.1, with the potentials In_d, Ga_d_GW, Zn, O and H, at 450 eV, in a periodic amorphous cell of about 72 metal atoms, made self-consistent at the one k-point (¼, ¼, ¼). Each run begins with a rough one in PBEsol, which in a charged cell gives a BRMIX warning, as it starts from neutral atoms. Every run is a single point at a structure that r²SCAN relaxed in our DFT code, in a cell that a learned potential had quenched. A defect's structure is a minimum from a search about one site. It needn't be the lowest there, nor its charge the stable one. The cell has one defect for about 100 O, and a uniform background cancels any charge. Its O are matched to the perfect film's by the least movement, which also names any vacant site, and a distance from the defect is from the nearest of that site and its H. r²SCAN and LAK are meta-GGAs, and HSE06 is a screened hybrid. A quadrupole coupling, as NMR sees it, is C_Q = eQV_zz/h, where V_zz is the largest principal value in size of the electric field gradient at the nucleus, with the atoms at rest and no spin. η is that tensor's asymmetry, from 0 to 1, and near 1 the sign of C_Q means little. Q is 2.85783 for ²H, −25.58 for ¹⁷O, 772 for ¹¹⁵In, 107 for ⁷¹Ga and 122 for ⁶⁷Zn, in mb (Pyykkö, Mol. Phys. 116, 1328, 2018), the last good to 8%. The cores are frozen, so their polarisation is left out. The atoms described are any H, any hydroxyl's O, the nearest metal to any H on metal and, where electrons are trapped, the nearby metal or pair of metals whose spheres gain most s electrons in r²SCAN. Beside an H, those must also match the metals that hold the electrons in our DFT code. If that leaves no O or no metal, the most changed one is added, which is that within 4 Å whose 1s level the defect moves most, up or down. In, Ga and Zn count as bonded to O within 2.65, 2.35 and 2.5 Å, and to H within 2.45, 2.2 and 2.25, and H to O within 1.3.", "film's_making": "The film is modelled by 8 cubic, periodic and stoichiometric cells of 168 atoms, with no surface and no hydrogen of their own. A learned potential cooled each from a melt, at 30 K/ps from 1,900 to 700 K, at no pressure. Most compositions were cooled more slowly, but those like this one then tend to crystallise. r²SCAN relaxed the cells to zero pressure, though a cube keeps a shear stress of about 1 GPa, and aged them: it put a vacancy (neutral, and +2) or a proton at each O, or a hydride beside each metal atom, relaxed, undid that and relaxed again, and kept any form that was over 0.04 eV lower with no O–O or metal–metal bond. A wider search can still find lower ones. A sputtered or ALD film isn't made so, and its structure may differ.", "known_errors": "Against PySCF's r²SCAN with all electrons in 11 small molecules, the gradients at In, Ga and Zn were on average 10 to 12% too small with the usual potentials, and 2 to 4% with semicore ones, which free the next s and p shells. With either they were about 4% too small at O, and 3% too large at H. In four cells of amorphous InGaZnO₄, semicore potentials raised In's by 10%, Ga's by 9% and Zn's by 4%. No value here is corrected for that. In five defects' cells with the usual potentials, a cutoff of 600 eV or four k-points moved an element's in r²SCAN by under 1% on average. No larger cell was tried, and no second code has repeated a film.", "lab_check": "Against seven measured couplings of Zn, Ga and O in crystalline oxides and hydroxides, r²SCAN's median miss was 20%, which misses our bar of 15%, LAK's 20% and HSE06's 18%. r²SCAN's were 20 to 26% too small at three Ga, 43% at the one Zn, and up to 17% too large at three O. With semicore potentials, which we tried afterwards, its median miss was 18%. We found none at In or H, or in a film.", "series": "Quadrupole couplings: added H atoms in amorphous In–Zn oxide (In:Zn = 2:1)", "cell": {"name": "cell 4, site 82", "atoms_with_no_defect": "In48 Zn24 O96", "side_Å": 13.02, "film's_density_g/cm³": 6.48}, "charge": "−1", "hydrogen_is": "a hydroxyl", "atoms_within_4_Å_of_the_defect_or_described_below,_by_their_numbers_in_this_cell,_xyz_in_Å": "H 168: 0.00 0.00 0.00; O 164: 0.35 0.89 0.17; O 122: -0.94 -1.78 0.63; O 126: 0.80 -0.79 -1.96; Zn 56: 2.25 0.54 -0.43; Zn 55: -0.98 2.14 -0.77; Zn 65: -2.39 -0.49 0.41; O 139: -2.10 0.54 -1.23; Zn 63: -0.46 1.49 2.10; O 140: 0.80 -0.04 2.77; O 82: 2.61 -1.02 0.77; In 12: 0.89 -2.01 1.98; In 18: 0.96 -2.69 -1.18; In 25: -1.22 -0.25 -2.86; O 135: -2.55 0.98 1.60; O 123: -1.02 3.11 1.03; Zn 59: 2.68 0.39 2.32; O 134: 2.94 1.78 0.96; O 130: 1.08 -3.62 0.68; In 3: 0.88 3.94 -1.35", "about_this_form": ["In r²SCAN this form's highest filled level lies over the conduction edge or within 0.3 eV of it, so in a larger cell the band may take its electrons.", "Its H is bonded as at charge +1, and metals nearby trap the two further electrons. Except in Ga-rich films with no In, such forms nearly always lie over their site's form at +1 in HSE06, even with the Fermi level at the conduction edge."], "nuclei": [{"nucleus": "²H of atom 168", "is": "a hydroxyl's H", "neighbours_(and_how_many_O_each_metal_has)": "nearest O at 0.971 and 2.10 Å; its O has Zn at 2.03 Å (5 O), Zn at 2.05 Å (4 O), Zn at 2.18 Å (6 O)", "C_Q_MHz": {"r²SCAN": 0.279, "LAK": 0.278, "HSE06": 0.281}, "η": {"r²SCAN": 0.06, "LAK": 0.06, "HSE06": 0.06}}, {"nucleus": "¹⁷O of atom 164", "is": "a hydroxyl's O", "neighbours_(and_how_many_O_each_metal_has)": "Zn at 2.03 Å (5 O), Zn at 2.05 Å (4 O), Zn at 2.18 Å (6 O); H at 0.971 Å", "from_the_defect_Å": 0.97, "in_the_perfect_film": "Zn at 1.92 Å (4 O), Zn at 2.08 Å (5 O), In at 2.08 Å (4 O)", "moved_from_there_Å": 2.0, "in_the_perfect_film_in_r²SCAN": {"C_Q_MHz": 4.17, "η": 0.62}, "C_Q_MHz": {"r²SCAN": -5.7, "LAK": -6.12, "HSE06": -5.8}, "η": {"r²SCAN": 0.49, "LAK": 0.45, "HSE06": 0.54}}, {"nucleus": "¹¹⁵In of atom 3", "is": "a metal with a share of the trapped electrons", "neighbours": "O at 2.13, 2.17 and 2.25 Å; nearest metal Zn at 2.65 Å", "from_the_defect_Å": 4.25, "in_the_perfect_film": "O at 2.06, 2.08, 2.08 and 2.15 Å; nearest metal Zn at 2.95 Å", "moved_from_there_Å": 0.23, "s_electrons_gained_in_r²SCAN": 0.19, "in_the_perfect_film_in_r²SCAN": {"C_Q_MHz": 193, "η": 0.21}, "C_Q_MHz": {"r²SCAN": 272, "LAK": 273, "HSE06": 289}, "η": {"r²SCAN": 0.87, "LAK": 0.96, "HSE06": 0.97}}], "other_atoms_within_4_Å": {"columns": "the atom (and its neighbours), its distance from the defect in Å, C_Q in MHz in the perfect film in r²SCAN, the same here in r²SCAN, LAK and HSE06, and η here in r²SCAN", "rows": ["O 122 (In2Zn) 2.10 4.03 4.24 3.94 4.48 0.59", "O 126 (In3Zn) 2.26 3.64 4.69 4.46 4.89 0.67", "Zn 56 (5 O) 2.36 14.2 -11.5 -11.8 -12.0 0.55", "Zn 55 (4 O) 2.47 32.1 16.1 15.4 15.0 0.42", "Zn 65 (4 O) 2.47 -12.2 -10.4 -10.4 -10.8 0.28", "O 139 (InZn3) 2.49 -2.31 -2.72 2.57 -2.92 0.93", "Zn 63 (6 O, was 5 O) 2.62 -18.2 -15.1 -15.6 -15.5 0.53", "O 140 (In2Zn2) 2.88 -2.39 -2.44 -2.33 -2.58 0.55", "O 82 (In2Zn2) 2.91 -2.21 -2.50 -2.33 -2.71 0.52", "In 12 (6 O) 2.95 -187 -260 -258 -273 0.22", "In 18 (4 O) 3.09 -287 -256 -253 -272 0.72", "In 25 (5 O) 3.12 -306 -303 -302 -322 0.63", "O 135 (In2Zn2) 3.17 1.76 1.98 1.89 2.13 0.57", "O 123 (In2Zn2) 3.43 1.93 1.28 1.26 1.43 0.73", "Zn 59 (4 O) 3.57 21.2 22.4 22.9 22.9 0.56", "O 134 (Zn4) 3.57 -1.09 1.03 1.04 1.04 0.68", "O 130 (In3) 3.84 4.46 4.49 4.17 4.71 0.31"]}, "run_times": ["r²SCAN ground state, with core levels and field gradients, in VASP, 2 runs (168 to 169 atoms): 707 to 782 s each on 16 vCPUs (AMD EPYC).", "LAK ground state, with core levels and field gradients, in VASP (169 atoms): 1,077 s on 16 vCPUs (AMD EPYC).", "HSE06 ground state, with core levels and field gradients, in VASP (169 atoms): 2,499 s on 16 vCPUs (AMD EPYC)."]}